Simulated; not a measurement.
{"formula": "C4H12Cl4FeN", "space_group": "Pma2", "property": "orbital make-up of the electronic states", "method": {"name": "r²SCAN+rVV10, with Löwdin's projections of the states", "program": "our DFT code", "known_error": "In our tests on 61 crystals, our DFT code and VASP agreed within 0.05 eV on a centre and 1 point on a share nine times in ten, but another choice of orbitals often changes a share by 10 to 60% of itself, and typically moves a centre by 0.1 eV, or by 0.3 for an early metal's d and 0.7 for a metal's p."}, "notes": ["Our DFT code projects the states on free atoms' orbitals, made orthogonal by Löwdin's method, and our own script averages over energy, so counts and shares are approximate.", "A shell's centre is the mean energy of the middle 80% of its filled states, over all its element's atoms, and its marks are the means around their 10% and 90% points. Its count includes its share of the bonds, so a formally empty shell has one too.", "What a shell has below the lowest energy that is counted, as in the 2s bands of N, O and F, is left out, so its count can be short.", "Energies are from the valence-band top, and states are counted down to −12 eV. A shell may have gaps between its marks, so its centre is a mean and needn't be a level. Weight in a distant band can pull a mark far out, and the centre too.", "The shares of the highest filled and the lowest empty state are means over any states that are degenerate with them. Those within 0.3 eV can differ, since a flatter band nearby can outweigh that state.", "The rest of the states lies in shells that aren't named, such as most elements' outer s, or in no orbital, as between the atoms. Most metals' empty p shells aren't projected on, so their neighbours' counts and shares take in part of that weight.", "The remaining notes are on the crystal's structure and ground state.", "Without a U, the gap in r²SCAN+rVV10 of a compound with moments on an open d shell can be several times too narrow.", "r²SCAN+rVV10 can choose the wrong magnetic order, or give one to a crystal that really has none."], "values": {"filled_shells": {"N 2p": {"electrons_per_atom": 2.3, "centre_eV": -5.57, "lower_mark_eV": -6.9, "upper_mark_eV": -3.5}, "H 1s": {"electrons_per_atom": 0.6, "centre_eV": -4.63, "lower_mark_eV": -8.3, "upper_mark_eV": -3.5}, "Fe 3d": {"electrons_per_atom": 6.0, "centre_eV": -3.5, "lower_mark_eV": -4.5, "upper_mark_eV": -0.7}, "C 2p": {"electrons_per_atom": 3.1, "centre_eV": -4.58, "lower_mark_eV": -7.0, "upper_mark_eV": -3.4}, "Cl 3p": {"electrons_per_atom": 5.5, "centre_eV": -1.51, "lower_mark_eV": -3.4, "upper_mark_eV": -0.4}}, "shares_within_0.3_eV_of_the_valence_band_top_percent": {"Cl 3p": 80, "Fe 3d": 18, "C 2p": 1, "the rest": 1}, "shares_within_0.3_eV_of_the_conduction_band_bottom_percent": {"Fe 3d": 83, "Cl 3p": 16, "the rest": 1}, "shares_of_the_highest_filled_state_percent": {"Cl 3p": 81, "Fe 3d": 17, "the rest": 1}, "shares_of_the_lowest_empty_state_percent": {"Fe 3d": 84, "Cl 3p": 14, "the rest": 2}}, "structure": {"cell": {"a": 13.862, "b": 6.359, "c": 6.191}, "sites": [["N", "2a", 0, 0, 0.0065], ["H", "4d", 0.035, 0.2227, 0.2472], ["H", "4d", 0.0465, 0.6862, 0.0426], ["H", "4d", 0.0634, 0.1886, 0.7644], ["H", "4d", 0.088, 0.8623, 0.2454], ["H", "4d", 0.1041, 0.9213, 0.7709], ["H", "4d", 0.1437, 0.1037, 0.9717], ["Fe", "2c", 0.25, 0.4296, 0.4133], ["C", "4d", 0.0266, 0.8176, 0.1462], ["C", "4d", 0.0841, 0.0575, 0.8674], ["Cl", "2c", 0.25, 0.0816, 0.4257], ["Cl", "2c", 0.25, 0.5212, 0.0725], ["Cl", "4d", 0.1193, 0.5498, 0.5693]], "relaxed_in": "r²SCAN+rVV10", "starting_structure": "a measured one from the Crystallography Open Database"}, "ground_state": {"method": "r²SCAN+rVV10", "program": "our DFT code", "energy_above_hull_meV_per_atom": 70, "magnetic_order": "antiferromagnetic"}, "notes_on_the_results": {"notes": ["The remaining notes are on the crystal's structure and ground state.", "Its volume ends 8% smaller than in the measured structure from which it began. The calculation leaves out thermal and zero-point expansion."]}, "run_times": {"this_property": ["Our DFT code, r²SCAN+rVV10 single point with density of states (44 atoms, 48 k-points, 324-point k-mesh for the density of states, spin-polarised): 4.1 min on 16 vCPUs (AMD EPYC)."]}}